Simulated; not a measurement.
{"reaction": "In(iBu)3 → In(iBu)2 + iBu", "what": "Loss of iBu from triisobutylindium as a radical, in the gas", "ligands": {"iBu": "isobutyl"}, "about": "Each species is calculated as one uncharged molecule in vacuum, in its lowest form found, whatever its form in a real solid, liquid or vapour. Molecules are chosen to fill series, and some have never been made.", "series": ["Loss of iBu from M(iBu)3 as a radical, in the gas", "Loss of X from InX3 as a radical, in the gas", "Loss of iBu from In(iBu)Z2 as a radical, in the gas"], "method": {"program": "The DFT code, in Gaussian basis sets, with all electrons and scalar relativity (X2C).", "structures": "Shapes, conformers and spins were searched with the learned potential OrbMol-v2. The lowest few of each spin were then relaxed in PBE0-D3(BJ), which also gave the harmonic vibrations. That used x2c-TZVPPall on C and H, and the energies' basis on other atoms.", "energies": "Single points on those structures, each with a search for lower electronic states, in x2c-TZVPPall (quadruple zeta from K on) with added diffuse functions, and with no counterpoise correction. Open shells are unrestricted, and so is a singlet where that lowers it. Each species has the spin that is lowest in ωB97M-V, which is the main method. ωB97M(2) is a double hybrid.", "CCSD(T)": "On restricted Hartree–Fock orbitals, in x2c-TZVPPall, plus MP2's change on going to x2c-QZVPPall with added diffuse functions. Hf to Hg instead have cc-pwCVTZ-PP and cc-pwCVQZ-PP, with core potentials. The valence is correlated, with any shells just under it, and the rest is frozen. It isn't extrapolated to a complete basis.", "thermal_terms": "An ideal gas at 1 bar, of rigid rotors with PBE0-D3(BJ)'s unscaled harmonic vibrations. The entropy of modes under about 100 cm⁻¹ is damped by Grimme's formula. Only one conformer counts, so entropies and free energies of floppy molecules are rough. All the methods share these terms, and the spin–orbit shift.", "charges_and_bond_orders": "Intrinsic charges and spin populations come from the DFT code's own form of intrinsic atomic orbitals, and bond orders are Wiberg–Mayer indices in similar orbitals.", "spin_orbit_coupling": "Its shift is that of self-consistent two-component PBE0, in a triple-zeta basis with spin–orbit core potentials on heavy atoms. A light degenerate radical has its first-order lowering instead, and a free F, Cl or Br atom has its hydride's shift plus that lowering (an atom's from the DFT code's built-in PBE atom)."}, "check_against_measurements": "This reaction counts as unchecked, as the check had too few cases like it. On 36 measured main-group bond enthalpies (nearly all to H, halogens or alkyls, and none of them to Ga or In), ωB97M-V is off by a mean of 10 kJ/mol (3.1%), and passes the marks that were set beforehand.", "check_of_the_search": "Of 139 random reactions that were searched again, with 2.5 times the effort and other random starts, 0 of 263 species and 2 of 32 saddles came out over 4 kJ/mol lower. The largest fall in a barrier was 41 kJ/mol (13%). The reaction enthalpies moved by a mean of 0.1 kJ/mol (0.04%). That leaves out 1 whose repeat hadn't ended.", "products_less_reactants": {"enthalpy_at_298_K_kJ_per_mol": {"ωB97M-V": 256.2, "PBE0-D3(BJ)": 237.6, "r²SCAN-D4": 220.7, "ωB97M(2)": 257.4, "CCSD(T)": 254.5}, "agreement": "The 5 values agree on its sign. They span 37 kJ/mol, or 14% of ωB97M-V's.", "its_parts_kJ_per_mol": {"ωB97M-V electronic energy": 268.5, "spin–orbit shift": 0.0, "PBE0-D3(BJ) zero-point energy": -13.8, "heating to 298 K": 1.5}, "PBE0-D3(BJ)_entropy_at_298_K_J_per_mol_K": 205, "ωB97M-V_Gibbs_energy_at_1_bar_kJ_per_mol": {"298 K": 195, "500 K": 151, "700 K": 106}, "D3(BJ)_dispersion's_part_of_PBE0's_value_kJ_per_mol": 17.8}, "the_broken_bond_in_PBE0-D3(BJ)": {"ligand": "iBu", "distances_Å": {"In–C": 2.19}, "bond_order": 0.82, "relaxed_force_constant_N_per_m": 167, "ligand's_intrinsic_charge_e": -0.29, "ligand's_Bader_charge_e": -0.4, "electronic_energy_to_part_the_unrelaxed_fragments_kJ_per_mol": 288, "their_relaxation_afterwards_kJ_per_mol": {"the rest": -4, "the ligand": -35}}, "ceilings_on_the_rate": {"method": "A rough ceiling, as no path was searched: the equilibrium constant, times the rate at which the two products would rejoin if every collision of hard spheres 5 Å across did so, and at most kT/h. A barrier to rejoining, a change of spin or the need to line up makes the real rate lower, perhaps by powers of ten. It's the forward rate alone, in the high-pressure limit, so a small molecule at a reactor's pressure can be far slower, and a surface far faster. The rates aren't checked against measurements, and an error of 10 kJ/mol changes one 8-fold at 300 °C. The methods share their entropies, whose error can be tenfold too, and isn't in the spread.", "200 °C": {"log10_of_the_rate_per_s": {"ωB97M-V": -7.6, "PBE0-D3(BJ)": -5.5, "r²SCAN-D4": -3.6, "ωB97M(2)": -7.7, "CCSD(T)": -7.4}, "spread_across_methods_in_powers_of_ten": 4.0, "in_ωB97M-V": {"set_by": "the products' parting", "ΔH_kJ_per_mol": 255, "log10_of_the_prefactor_of_exp(−ΔH/RT)_per_s": 20.6}}, "300 °C": {"log10_of_the_rate_per_s": {"ωB97M-V": -2.6, "PBE0-D3(BJ)": -0.9, "r²SCAN-D4": 0.7, "ωB97M(2)": -2.7, "CCSD(T)": -2.4}, "spread_across_methods_in_powers_of_ten": 3.3, "in_ωB97M-V": {"set_by": "the products' parting", "ΔH_kJ_per_mol": 255, "log10_of_the_prefactor_of_exp(−ΔH/RT)_per_s": 20.7}}, "400 °C": {"log10_of_the_rate_per_s": {"ωB97M-V": 1.0, "PBE0-D3(BJ)": 2.4, "r²SCAN-D4": 3.7, "ωB97M(2)": 0.9, "CCSD(T)": 1.1}, "spread_across_methods_in_powers_of_ten": 2.8, "in_ωB97M-V": {"set_by": "the products' parting", "ΔH_kJ_per_mol": 254, "log10_of_the_prefactor_of_exp(−ΔH/RT)_per_s": 20.6}}}, "species": [{"species": "In(iBu)3", "name": "triisobutylindium", "formula": "C12H27In", "spin": "singlet", "starts_relaxed": {"by the learned potential": 48, "by DFT, until clearly higher": 2}, "in_PBE0-D3(BJ)": {"bonds_to_the_centre": [{"ligand": "iBu", "count": 3, "distances_Å": {"In–C": 2.19}, "bond_order": 0.82, "relaxed_force_constant_N_per_m": 167, "ligand's_intrinsic_charge_e": -0.29}], "angles_degrees": {"C–In–C": [117, 119, 125]}, "centre's_charge_e": {"intrinsic": 0.87, "Bader": 1.2}, "dipole_moment_D": 0.39, "highest_filled_level_eV": -6.34, "orbital_gap_eV": 5.49, "zero_point_energy_kJ_per_mol": 951.1, "entropy_at_298_K_J_per_mol_K": 609, "strongest_harmonic_infrared_bands_[cm⁻¹,km/mol]": [[3034, 90], [3085, 162], [3097, 117], [3111, 144], [3118, 96]], "atoms_Å": "In 0.000 0.000 0.000; C 2.112 1.074 -2.728; C 2.353 -0.281 -2.081; C 3.304 -0.149 -0.901; C 1.051 -0.958 -1.666; H 1.648 1.767 -2.019; H 3.047 1.524 -3.068; H 1.444 0.990 -3.588; H 2.849 -0.915 -2.828; H 3.473 -1.112 -0.413; H 4.273 0.253 -1.203; H 2.892 0.538 -0.149; H 0.360 -1.008 -2.515; H 1.243 -1.991 -1.359; C -0.870 -3.584 2.623; C -0.600 -2.748 1.377; C -1.687 -2.984 0.337; C -0.474 -1.266 1.712; H -1.819 -3.289 3.081; H -0.929 -4.651 2.389; H -0.085 -3.444 3.368; H 0.350 -3.089 0.947; H -2.650 -2.611 0.698; H -1.805 -4.045 0.108; H -1.462 -2.472 -0.604; H 0.302 -1.109 2.469; H -1.407 -0.902 2.158; C -1.629 2.176 -2.277; C -1.888 2.349 -0.789; C -3.040 1.462 -0.340; C -0.632 2.095 0.041; H -2.520 2.408 -2.865; H -0.819 2.824 -2.619; H -1.339 1.145 -2.508; H -2.201 3.391 -0.632; H -3.223 1.554 0.732; H -3.966 1.705 -0.866; H -2.824 0.405 -0.546; H -0.816 2.353 1.088; H 0.188 2.730 -0.306"}}, {"species": "In(iBu)2", "name": "diisobutylindium", "formula": "C8H18In", "spin": "doublet", "⟨S²⟩_in_ωB97M-V": 0.755, "starts_relaxed": {"by the learned potential": 32, "by DFT, until clearly higher": 3}, "in_PBE0-D3(BJ)": {"bonds_to_the_centre": [{"ligand": "iBu", "count": 2, "distances_Å": {"In–C": 2.23}, "bond_order": 0.84, "relaxed_force_constant_N_per_m": 134, "ligand's_intrinsic_charge_e": -0.26}], "angles_degrees": {"C–In–C": [115]}, "centre's_charge_e": {"intrinsic": 0.51, "Bader": 0.74}, "centre's_intrinsic_spin_population": 0.67, "dipole_moment_D": 0.69, "highest_filled_level_eV": -4.64, "orbital_gap_eV": 2.56, "zero_point_energy_kJ_per_mol": 631.1, "entropy_at_298_K_J_per_mol_K": 500, "strongest_harmonic_infrared_bands_[cm⁻¹,km/mol]": [[1320, 76], [3026, 67], [3085, 93], [3097, 121], [3117, 118]], "atoms_Å": "In 0.000 0.000 0.000; C 3.485 -0.190 0.516; C 2.647 -0.600 1.718; C 2.411 -2.102 1.724; C 1.344 0.179 1.770; H 4.458 -0.687 0.514; H 2.976 -0.465 -0.415; H 3.657 0.889 0.499; H 3.228 -0.356 2.619; H 1.855 -2.406 0.831; H 3.354 -2.653 1.736; H 1.829 -2.408 2.597; H 1.526 1.256 1.849; H 0.740 -0.113 2.637; C -0.656 2.125 -2.821; C -0.663 2.738 -1.430; C 0.737 3.183 -1.030; C -1.268 1.794 -0.401; H -0.022 1.231 -2.849; H -0.272 2.827 -3.565; H -1.660 1.822 -3.127; H -1.289 3.642 -1.476; H 0.752 3.602 -0.022; H 1.131 3.935 -1.717; H 1.436 2.337 -1.046; H -1.364 2.286 0.574; H -2.262 1.461 -0.708"}}, {"species": "iBu", "name": "isobutyl radical", "formula": "C4H9", "smiles": "[CH2]C(C)C", "spin": "doublet", "⟨S²⟩_in_ωB97M-V": 0.753}], "run_times": ["search over shapes, conformers and spins, with the learned potential OrbMol-v2, 3 runs (13 to 40 atoms): 25 to 406 s each on 4 vCPUs (AMD EPYC).", "PBE0-D3(BJ) relaxations and vibrations, in the DFT code, 2 runs (27 to 40 atoms): 605 to 660 s each on 16 vCPUs (AMD EPYC).", "single points in four functionals, with PBE0's charges and bond orders, in the DFT code, 2 runs (27 to 40 atoms): 163 to 350 s each on 16 vCPUs (AMD EPYC).", "PBE0-D3(BJ) relaxations and vibrations, in the DFT code (13 atoms): 43 s on 4 vCPUs (AMD EPYC).", "single points in four functionals, with PBE0's charges and bond orders, in the DFT code (13 atoms): 35 s on 4 vCPUs (AMD EPYC).", "PBE0 single points without and with spin–orbit coupling, in the DFT code (40 atoms): 30 s on 16 vCPUs (Intel Xeon).", "CCSD(T) in a triple-zeta basis, and MP2 in a quadruple-zeta one, in the DFT code, 2 runs (27 to 40 atoms): 71 to 76 s each on one H200.", "PBE0 single points without and with spin–orbit coupling, in the DFT code (27 atoms): 220 s on 8 vCPUs (AMD EPYC).", "PBE0 single points without and with spin–orbit coupling, in the DFT code (13 atoms): 27 s on 4 vCPUs (AMD EPYC).", "CCSD(T) in a triple-zeta basis, and MP2 in a quadruple-zeta one, in the DFT code (13 atoms): 80 s on 8 vCPUs (AMD EPYC).", "PBE0-D3(BJ) single points of the two unrelaxed fragments, in the DFT code (27 atoms): 13 s on 16 vCPUs (Intel Xeon)."]}